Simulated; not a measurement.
{"formula": "Zn7Al3", "space_group": "C2/m", "property": "plasma frequency and Fermi velocity", "method": {"name": "r²SCAN", "program": "The DFT code and BoltzTraP2 26.3.1", "known_error": "In our tests on 28 metals, its plasma frequencies missed the measured ones by 13% in the median and were mostly too high, most of all in the magnets Fe and FeSn, at 1.7 and 2.6 times the measured."}, "notes": ["The sums over the Fermi surface are at 300 K, without spin–orbit coupling. The plasma frequency is Drude's, unscreened. All electrons are taken to have one mean free path λ, which isn't calculated. Correlations that make electrons heavier are left out."], "caution": "Some of these results are doubtful; see the notes after them.", "structure": {"cell": {"a": 14.019, "b": 3.918, "c": 5.562, "beta": 101.65}, "sites": [["Zn", "2a", 0, 0, 0], ["Zn", "4i", 0.2003, 0, 0.6004], ["Zn", "4i", 0.4005, 0, 0.1994], ["Zn", "4i", 0.3998, 0, 0.6984], ["Al", "2c", 0, 0, 0.5], ["Al", "4i", 0.1984, 0, 0.1012]], "relaxed_in": "r²SCAN", "starting_structure": "a calculated one from the Alexandria database"}, "values": {"plasma_frequency_eV": 10.46, "rms_fermi_velocity_1e5_m_per_s": 14.9, "resistivity_times_mean_free_path_1e-16_ohm_m2": 7.0, "lowest_plasma_frequency_eV": 10.08, "highest_plasma_frequency_eV": 10.77, "resistivity_times_mean_free_path_along_best_axis_1e-16_ohm_m2": 6.61, "resistivity_times_mean_free_path_along_worst_axis_1e-16_ohm_m2": 7.45}, "ground_state": {"method": "r²SCAN", "program": "dft", "energy_above_hull_meV_per_atom": 40, "magnetic_order": "none"}, "notes_on_the_results": {"notes": ["The plasma frequency is 10.77 eV along b, 10.52 at 11° from c and 10.08 at 11° from the normal to the bc plane, with a root mean square of 10.46. On their own k-mesh, these sums have 0.28 states per eV and atom at the Fermi level.", "The resistivity times λ is 6.61 × 10⁻¹⁶ Ω m² along b, 6.99 at 10° from c and 7.45 at 10° from the normal to the bc plane, with a harmonic mean of 7.00.", "A check of the slopes at some points suggests that the interpolation makes the plasma frequency about 3% too low."]}, "run_times": {"this_property": ["r²SCAN single point with band energies, 22 runs (10 atoms, 336 k-points): from 8 s (bands at 164 k-points) to 26 s (bands at 825 k-points) on 16 vCPUs, summing to 5.3 min.", "BoltzTraP2, band interpolation and Boltzmann transport, 4 runs (10 atoms, 10 bands): from 18 s (403 irreducible k-points) to 62 s (2,731 irreducible k-points) on 4 vCPUs (AMD EPYC), summing to 2.0 min.", "BoltzTraP2, band interpolation and Boltzmann transport (10 atoms, 10 bands, 8,251 irreducible k-points): 3.2 min on 32 vCPUs (AMD EPYC).", "Together these used 3.3 vCPU-hours."]}}